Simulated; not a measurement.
{"formula": "MnAlW2O8", "space_group": "P-1", "property": "Bader charges", "method": {"name": "r²SCAN+U (U = 1.7 eV on Mn and 3 eV on W), with Bader's analysis of the density", "program": "our DFT code", "known_error": "In our tests on over 100 crystals, our DFT code's and VASP's mean charges of an element differed by 0.01 e in the median, and by about 0.3 e at most, in perchlorates, where our DFT code's match a calculation with all the electrons."}, "notes": ["Sites are numbered by element in the order of the structure's list, and are given only where an element's atoms differ by 0.05 e or more.", "A Bader charge is not an oxidation state: in a salt it's usually smaller, and in an alloy it also counts how the atoms share the space.", "Our own script averages the atoms' charges, and gives any maximum of the density on a bond between two like atoms of a non-metal or metalloid to those atoms.", "The values leave out spin–orbit coupling.", "The remaining notes are on the crystal's structure and ground state.", "The gap in r²SCAN+U may be too narrow, but a U on Mo or W can also open a gap in a crystal that is really a metal.", "The magnetic orders were compared without spin–orbit coupling, which is strong on W, and can change which is lowest.", "r²SCAN+U can choose the wrong magnetic order, or give one to a crystal that really has none."], "caution": "The crystal's structure or ground state is in some doubt; see the notes after the results.", "values": {"mean_charges_e": {"Mn": 1.62, "Al": 2.6, "W": 3.02, "O": -1.28}, "charges_of_unlike_sites_e": {"W1": 3.16, "W2": 2.89, "O1": -1.2, "O2": -1.24, "O3": -1.38, "O4": -1.32, "O5": -1.2, "O6": -1.26, "O7": -1.3, "O8": -1.38}, "mean_basin_volumes_Å3": {"Mn": 9.3, "Al": 3.4, "W": 9.3, "O": 12.2}}, "structure": {"cell": {"a": 5.015, "b": 5.603, "c": 9.17, "alpha": 90.35, "beta": 88.59, "gamma": 88.92}, "sites": [["Mn", "2i", 0.2447, 0.1538, 0.2592], ["Al", "2i", 0.2533, 0.1626, 0.7402], ["W", "2i", 0.2444, 0.6766, -0.0028], ["W", "2i", 0.2449, 0.6621, 0.496], ["O", "2i", 0.0594, 0.3853, 0.1095], ["O", "2i", 0.0667, 0.8546, 0.1355], ["O", "2i", 0.0811, 0.3818, 0.6227], ["O", "2i", 0.1275, 0.8918, 0.6312], ["O", "2i", 0.3797, 0.8981, 0.8767], ["O", "2i", 0.4141, 0.3871, 0.3945], ["O", "2i", 0.4268, 0.3861, 0.8915], ["O", "2i", 0.4266, 0.8609, 0.3548]], "relaxed_in": "r²SCAN+U (U = 1.7 eV on Mn and 3 eV on W)", "starting_structure": "a calculated one from the Materials Project"}, "ground_state": {"method": "r²SCAN+U", "program": "our DFT code", "energy_above_hull_meV_per_atom": 72, "magnetic_order": "antiferromagnetic"}, "notes_on_the_results": {"notes": ["The remaining notes are on the crystal's structure and ground state.", "A U works against bonds between atoms of Mo or W, and favours moments in their place. In this crystal, atoms of Mo or W have moments, and their polyhedra share edges or faces. Not all such neighbours really bond. But if these do, their moments, their couplings and the gap may be false, and a form with shorter bonds may be more stable. An oxide may also seem much more stable than it is: of 36 with such moments, the U lowered the energy above the hull in 28, and by over 100 meV per atom in 11."]}, "run_times": {"this_property": ["Our DFT code, r²SCAN+U single point with Bader charges (48 atoms, 80 k-points, spin-polarised): 3.0 min on 16 vCPUs (AMD EPYC)."]}}